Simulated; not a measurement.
{"formula": "CsK3Mg2Sn2", "space_group": "Pm", "property": "electric field gradients and quadrupole couplings", "method": {"name": "r²SCAN", "program": "dft", "known_error": "In our tests on 74 crystals, 83 quadrupole couplings of various elements lay typically 10% from the measured ones, and within 25% four times in five, though small ones can be far off."}, "notes": ["The gradients are for atoms at rest. Vzz is the tensor's principal value of largest size. A coupling is the size of eQVzz/h, for the isotope's tabulated quadrupole moment Q (Stone, IAEA, INDC(NDS)-0833, 2021). A site's number counts its element's sites in the structure's order.", "Spin–orbit coupling is left out, which can move the gradients at and beside Sn. In our tests it moved some heavy elements' by next to nothing, and Bi's in Bi₂Se₃ by over half."], "caution": "The crystal's structure or ground state is in some doubt; see the notes after the results.", "structure": {"cell": {"a": 7.044, "b": 6.577, "c": 7.396, "beta": 103.95}, "sites": [["Cs", "1a", 0, 0, 0], ["K", "1a", 0.3484, 0, 0.6696], ["K", "1b", 0.086, 0.5, 0.3888], ["K", "1b", 0.7385, 0.5, 0.7181], ["Mg", "2c", 0.5481, 0.2507, 0.1969], ["Sn", "1a", 0.785, 0, 0.4605], ["Sn", "1b", 0.3062, 0.5, 0.9352]], "relaxed_in": "r²SCAN", "starting_structure": "a calculated one from the Open Quantum Materials Database"}, "values": {"sites": {"Cs": {"Vzz_1e21_V_per_m2": -5.06, "asymmetry": 0.2, "isotope": "133Cs", "quadrupole_coupling_size_MHz": 0.42, "highest_NQR_line_MHz": 0.09}, "K1": {"Vzz_1e21_V_per_m2": -0.91, "asymmetry": 0.8, "isotope": "39K", "quadrupole_coupling_size_MHz": 1.32, "highest_NQR_line_MHz": 0.727}, "K2": {"Vzz_1e21_V_per_m2": -0.96, "asymmetry": 0.2, "isotope": "39K", "quadrupole_coupling_size_MHz": 1.41, "highest_NQR_line_MHz": 0.707}, "K3": {"Vzz_1e21_V_per_m2": -1.02, "asymmetry": 0.73, "isotope": "39K", "quadrupole_coupling_size_MHz": 1.49, "highest_NQR_line_MHz": 0.806}, "Mg": {"Vzz_1e21_V_per_m2": -4.03, "asymmetry": 0.07, "Vzz_axis": "towards a neighbouring Sn", "isotope": "25Mg", "quadrupole_coupling_size_MHz": 19.4, "highest_NQR_line_MHz": 5.82}, "Sn1": {"Vzz_1e21_V_per_m2": -4.94, "asymmetry": 0.73}, "Sn2": {"Vzz_1e21_V_per_m2": -4.82, "asymmetry": 0.34}}}, "ground_state": {"method": "r²SCAN", "program": "dft", "energy_above_hull_meV_per_atom": 12, "magnetic_order": "none"}, "notes_on_the_results": {"notes": ["Among the atoms of Mg, Vzz lies along 2 different directions.", "The remaining notes are on the crystal's structure and ground state.", "In r²SCAN, a gap as narrow as this crystal's is often half the real one, or less."]}, "run_times": {"this_property": ["r²SCAN single point with electric field gradients (8 atoms, 120 k-points): 21 s on 4 vCPUs (Intel Xeon)."]}}